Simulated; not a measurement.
{"reaction": "InBr3(NMe3) → InBr3 + NMe3", "what": "Loss of NMe3 from tribromo(trimethylamine)indium as a neutral molecule, in the gas", "ligands": {"NMe3": "trimethylamine"}, "about": "Each species is calculated as one uncharged molecule in vacuum, in its lowest form found, whatever its form in a real solid, liquid or vapour. Molecules are chosen to fill series, and some have never been made.", "series": ["Loss of NMe3 from MBr3(NMe3) as a neutral molecule, in the gas", "Loss of L from InBr3L as a neutral molecule, in the gas", "Loss of NMe3 from In(NMe3)Z3 as a neutral molecule, in the gas"], "method": {"program": "The DFT code, in Gaussian basis sets, with all electrons and scalar relativity (X2C).", "structures": "Shapes, conformers and spins were searched with the learned potential OrbMol-v2. The lowest few of each spin were then relaxed in PBE0-D3(BJ), which also gave the harmonic vibrations. That used x2c-TZVPPall on C and H, and the energies' basis on other atoms.", "energies": "Single points on those structures, each with a search for lower electronic states, in x2c-TZVPPall (quadruple zeta from K on) with added diffuse functions, and with no counterpoise correction. Open shells are unrestricted, and so is a singlet where that lowers it. Each species has the spin that is lowest in ωB97M-V, which is the main method. ωB97M(2) is a double hybrid.", "CCSD(T)": "On restricted Hartree–Fock orbitals, in x2c-TZVPPall, plus MP2's change on going to x2c-QZVPPall with added diffuse functions. Hf to Hg instead have cc-pwCVTZ-PP and cc-pwCVQZ-PP, with core potentials. The valence is correlated, with any shells just under it, and the rest is frozen. It isn't extrapolated to a complete basis.", "thermal_terms": "An ideal gas at 1 bar, of rigid rotors with PBE0-D3(BJ)'s unscaled harmonic vibrations. The entropy of modes under about 100 cm⁻¹ is damped by Grimme's formula. Only one conformer counts, so entropies and free energies of floppy molecules are rough. All the methods share these terms, and the spin–orbit shift.", "charges_and_bond_orders": "Intrinsic charges and spin populations come from the DFT code's own form of intrinsic atomic orbitals, and bond orders are Wiberg–Mayer indices in similar orbitals.", "spin_orbit_coupling": "Its shift is that of self-consistent two-component PBE0, in a triple-zeta basis with spin–orbit core potentials on heavy atoms. A light degenerate radical has its first-order lowering instead, and a free F, Cl or Br atom has its hydride's shift plus that lowering (an atom's from the DFT code's built-in PBE atom)."}, "check_against_measurements": "On 25 measured binding enthalpies of neutral ligands (mostly CO on transition metals, and amines and ethers on group 13), ωB97M-V is off by a mean of 13 kJ/mol (12%), and misses the marks that were set beforehand. Its changes between like molecules are 52% off, and 23 of the 27 clear ones have the right sign. The other methods' mean errors are PBE0-D3(BJ) 14% (a miss), r²SCAN-D4 17% (a miss), ωB97M(2) 27% (a miss), CCSD(T) 9.9% on 18. CCSD(T)'s leaves out 2 cases with a free Cu atom or opposed spins, withheld by a rule made after this check showed that such values can be far off.", "check_of_the_search": "Of 139 random reactions that were searched again, with 2.5 times the effort and other random starts, 0 of 263 species and 2 of 32 saddles came out over 4 kJ/mol lower. The largest fall in a barrier was 41 kJ/mol (13%). The reaction enthalpies moved by a mean of 0.1 kJ/mol (0.04%). That leaves out 1 whose repeat hadn't ended.", "products_less_reactants": {"enthalpy_at_298_K_kJ_per_mol": {"ωB97M-V": 143.0, "PBE0-D3(BJ)": 136.6, "r²SCAN-D4": 137.0, "ωB97M(2)": 147.2, "CCSD(T)": 150.0}, "agreement": "The 5 values agree on its sign. They span 13 kJ/mol, or 9% of ωB97M-V's.", "its_parts_kJ_per_mol": {"ωB97M-V electronic energy": 152.9, "spin–orbit shift": -0.6, "PBE0-D3(BJ) zero-point energy": -8.8, "heating to 298 K": -0.6}, "PBE0-D3(BJ)_entropy_at_298_K_J_per_mol_K": 170, "ωB97M-V_Gibbs_energy_at_1_bar_kJ_per_mol": {"298 K": 92, "500 K": 56, "700 K": 20}, "D3(BJ)_dispersion's_part_of_PBE0's_value_kJ_per_mol": 25.6}, "the_broken_bond_in_PBE0-D3(BJ)": {"ligand": "NMe3", "distances_Å": {"In–N": 2.292}, "bond_order": 0.38, "relaxed_force_constant_N_per_m": 103, "ligand's_intrinsic_charge_e": 0.27, "ligand's_Bader_charge_e": 0.15, "electronic_energy_to_part_the_unrelaxed_fragments_kJ_per_mol": 168, "their_relaxation_afterwards_kJ_per_mol": {"the rest": -18, "the ligand": -4}}, "ceilings_on_the_rate": {"method": "A rough ceiling, as no path was searched: the equilibrium constant, times the rate at which the two products would rejoin if every collision of hard spheres 5 Å across did so, and at most kT/h. A barrier to rejoining, a change of spin or the need to line up makes the real rate lower, perhaps by powers of ten. It's the forward rate alone, in the high-pressure limit, so a small molecule at a reactor's pressure can be far slower, and a surface far faster. The rates aren't checked against measurements, and an error of 10 kJ/mol changes one 8-fold at 300 °C. The methods share their entropies, whose error can be tenfold too, and isn't in the spread.", "200 °C": {"log10_of_the_rate_per_s": {"ωB97M-V": 3.0, "PBE0-D3(BJ)": 3.7, "r²SCAN-D4": 3.7, "ωB97M(2)": 2.6, "CCSD(T)": 2.3}, "spread_across_methods_in_powers_of_ten": 1.5, "in_ωB97M-V": {"set_by": "the products' parting", "ΔH_kJ_per_mol": 140, "log10_of_the_prefactor_of_exp(−ΔH/RT)_per_s": 18.5}}, "300 °C": {"log10_of_the_rate_per_s": {"ωB97M-V": 5.8, "PBE0-D3(BJ)": 6.4, "r²SCAN-D4": 6.3, "ωB97M(2)": 5.4, "CCSD(T)": 5.2}, "spread_across_methods_in_powers_of_ten": 1.2, "in_ωB97M-V": {"set_by": "the products' parting", "ΔH_kJ_per_mol": 139, "log10_of_the_prefactor_of_exp(−ΔH/RT)_per_s": 18.5}}, "400 °C": {"log10_of_the_rate_per_s": {"ωB97M-V": 7.7, "PBE0-D3(BJ)": 8.2, "r²SCAN-D4": 8.2, "ωB97M(2)": 7.4, "CCSD(T)": 7.2}, "spread_across_methods_in_powers_of_ten": 1.0, "in_ωB97M-V": {"set_by": "the products' parting", "ΔH_kJ_per_mol": 137, "log10_of_the_prefactor_of_exp(−ΔH/RT)_per_s": 18.4}}}, "species": [{"species": "InBr3(NMe3)", "name": "tribromo(trimethylamine)indium", "formula": "C3H9Br3InN", "spin": "singlet", "starts_relaxed": {"by the learned potential": 32, "by DFT, until clearly higher": 1}, "in_PBE0-D3(BJ)": {"bonds_to_the_centre": [{"ligand": "Br", "count": 3, "distances_Å": {"In–Br": 2.478}, "bond_order": 0.87, "relaxed_force_constant_N_per_m": 165, "ligand's_intrinsic_charge_e": -0.34}, {"ligand": "NMe3", "count": 1, "distances_Å": {"In–N": 2.292}, "bond_order": 0.38, "relaxed_force_constant_N_per_m": 103, "ligand's_intrinsic_charge_e": 0.27}], "angles_degrees": {"Br–In–Br": [117], "Br–In–N": [100]}, "centre's_charge_e": {"intrinsic": 0.76, "Bader": 1.49}, "dipole_moment_D": 6.13, "highest_filled_level_eV": -8.01, "orbital_gap_eV": 6.21, "zero_point_energy_kJ_per_mol": 330.6, "entropy_at_298_K_J_per_mol_K": 482, "strongest_harmonic_infrared_bands_[cm⁻¹,km/mol]": [[264, 85], [850, 49], [1044, 39], [1515, 43], [3035, 101]], "atoms_Å": "In 0.000 0.000 0.000; Br 0.323 1.397 -2.021; Br -1.544 -1.928 -0.198; Br 0.087 1.150 2.193; C 3.084 -0.112 0.169; N 2.009 -1.103 0.049; C 2.156 -1.865 -1.197; C 2.020 -2.008 1.203; H 4.057 -0.613 0.194; H 3.048 0.566 -0.683; H 2.948 0.461 1.086; H 2.122 -1.182 -2.045; H 3.110 -2.402 -1.200; H 1.338 -2.580 -1.283; H 2.971 -2.548 1.250; H 1.202 -2.723 1.111; H 1.886 -1.431 2.118"}}, {"species": "InBr3", "name": "indium tribromide", "formula": "Br3In", "spin": "singlet", "starts_relaxed": {"by the learned potential": 16, "by DFT, until clearly higher": 3}, "in_PBE0-D3(BJ)": {"bonds_to_the_centre": [{"ligand": "Br", "count": 3, "distances_Å": {"In–Br": 2.436}, "bond_order": 0.98, "relaxed_force_constant_N_per_m": 194, "ligand's_intrinsic_charge_e": -0.27}], "angles_degrees": {"Br–In–Br": [120]}, "centre's_charge_e": {"intrinsic": 0.81, "Bader": 1.43}, "dipole_moment_D": 0.01, "highest_filled_level_eV": -8.71, "orbital_gap_eV": 5.73, "zero_point_energy_kJ_per_mol": 5.9, "entropy_at_298_K_J_per_mol_K": 365, "strongest_harmonic_infrared_bands_[cm⁻¹,km/mol]": [[285, 93]], "atoms_Å": "In 0.000 0.000 0.000; Br 0.646 -1.495 -1.812; Br -0.033 2.409 -0.359; Br -0.618 -0.919 2.170"}}, {"species": "NMe3", "name": "trimethylamine", "formula": "C3H9N", "smiles": "CN(C)C", "spin": "singlet"}], "run_times": ["search over shapes, conformers and spins, with the learned potential OrbMol-v2, 3 runs (4 to 17 atoms): 16 to 97 s each on 4 vCPUs (AMD EPYC).", "PBE0-D3(BJ) relaxations and vibrations, in the DFT code (17 atoms): 537 s on 8 vCPUs (AMD EPYC).", "single points in four functionals, with PBE0's charges and bond orders, in the DFT code (17 atoms): 184 s on 8 vCPUs (AMD EPYC).", "PBE0-D3(BJ) relaxations and vibrations, in the DFT code, 2 runs (4 to 13 atoms): 19 to 284 s each on 4 vCPUs (AMD EPYC).", "single points in four functionals, with PBE0's charges and bond orders, in the DFT code, 2 runs (4 to 13 atoms): 40 to 57 s each on 4 vCPUs (AMD EPYC).", "PBE0 single points without and with spin–orbit coupling, in the DFT code (17 atoms): 48 s on 8 vCPUs (AMD EPYC).", "CCSD(T) in a triple-zeta basis, and MP2 in a quadruple-zeta one, in the DFT code (17 atoms): 21 s on one H200.", "PBE0 single points without and with spin–orbit coupling, in the DFT code, 2 runs (4 to 13 atoms): 5 to 7 s each on 4 vCPUs (AMD EPYC).", "CCSD(T) in a triple-zeta basis, and MP2 in a quadruple-zeta one, in the DFT code (4 atoms): 29 s on 16 vCPUs (AMD EPYC).", "CCSD(T) in a triple-zeta basis, and MP2 in a quadruple-zeta one, in the DFT code (13 atoms): 22 s on 8 vCPUs (AMD EPYC).", "PBE0-D3(BJ) single points of the two unrelaxed fragments, in the DFT code (4 atoms): 13 s on 8 vCPUs (AMD EPYC)."]}